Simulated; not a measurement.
{"formula": "Y2Mo4O15", "space_group": "P2_1/c", "property": "relaxed structure and ground state", "method": {"name": "BEEF-vdW", "program": "VASP 6.6.1", "in_general": "The crystal is relaxed with density functional theory in VASP, a plane-wave PAW code, using BEEF-vdW, a nonlocal van der Waals functional that was trained on molecules, solids and surfaces, with spin. DFT starts from a learned potential's guess (PET-MAD or PET-OMat) where that lies near the starting structure, and from the starting structure too where the guess goes far. A few collinear magnetic orders are tried wherever a moment survives, and the relaxation keeps the starting symmetry unless such an order lowers it. All this is at 0 K, for perfectly ordered crystals, without zero-point energy, spin–orbit coupling or a Hubbard U. VASP gives the energies, forces and stresses, and our own optimiser moves the atoms and the cell, with the stress corrected for the finite cutoff."}, "values": {"volume_Å3_per_atom": 16.97, "density_g_per_cm3": 3.74, "formation_energy_eV_per_atom": -2.478, "band_gap_eV": 3.36, "least_direct_gap_eV": 3.42, "magnetic_order": "none"}, "structure": {"cell": {"a": 7.107, "b": 9.677, "c": 10.718, "beta": 104.81}, "sites": [["Y", "4e", 0.2917, 0.0223, 0.7236], ["Mo", "4e", 0.1236, 0.0904, 0.156], ["Mo", "4e", 0.4269, 0.742, 0.9924], ["O", "2a", 0, 0, 0], ["O", "4e", 0.0382, 0.0273, 0.2854], ["O", "4e", 0.1151, 0.2289, 0.6474], ["O", "4e", 0.2782, 0.6388, 0.3833], ["O", "4e", 0.2845, 0.6527, 0.081], ["O", "4e", 0.3696, 0.0465, 0.1884], ["O", "4e", 0.3848, 0.1673, 0.8967], ["O", "4e", 0.4652, 0.1256, 0.5955]], "relaxed_in": "BEEF-vdW", "starting_structure": "a measured one from the Crystallography Open Database", "before_relaxation": {"space_group": "P2_1/c", "cell": {"a": 6.819, "b": 9.591, "c": 10.53, "beta": 105.59}, "sites": [["Y", "4e", 0.2874, 0.023, 0.7232], ["Mo", "4e", 0.1211, 0.0951, 0.1561], ["Mo", "4e", 0.4183, 0.7432, 0.9887], ["O", "2a", 0, 0, 0], ["O", "4e", 0.0547, 0.028, 0.2933], ["O", "4e", 0.1112, 0.2242, 0.6464], ["O", "4e", 0.2545, 0.6345, 0.3824], ["O", "4e", 0.2776, 0.6528, 0.0796], ["O", "4e", 0.3781, 0.0569, 0.1832], ["O", "4e", 0.3824, 0.1682, 0.8995], ["O", "4e", 0.4782, 0.127, 0.6028]]}}, "measured": ["Measured at an unlisted temperature: a = 6.819 Å, b = 9.591 Å, c = 10.530 Å and β = 105.59° (Laufer et al., New Journal of Chemistry, 2013; COD 7054112). The relaxed volume is 7.4% larger. In the measured cell, the relaxed fractional coordinates put every atom within 0.17 Å of its measured place."], "notes_on_the_results": {"notes": ["Relaxed Y₂Mo₄O₁₅: space group P2_1/c, 42 atoms in the primitive cell, 16.97 Å³ per atom, 3.74 g/cm³", "Neighbours: Y has 7 O at 2.27 to 2.44 Å. Mo1 and Mo2 have 4 O at 1.75 to 1.89 Å [MoO₄ tetrahedron, angles 106 to 114°]. O1 has 2 Mo at 1.89 Å (180° apart). O2, O3, O4, O5, O6, O7 and O8 have 1 Mo at 1.75 to 1.78 Å and 1 Y at 2.27 to 2.44 Å. The shortest Y–Mo distance is 3.68 Å and Mo–Mo 3.79 Å.", "Formation energy: −2.478 eV per atom, from hcp Y (space group P6_3/mmc), bcc Mo (space group Im-3m) and O₂ molecules.", "Magnetism: no moments survive from a start with parallel spins.", "Band gap (BEEF-vdW): 3.36 eV, indirect, from the zone-boundary point k = (0.5, 0, 0) to Γ. The least direct gap is 3.42 eV, at Γ. Here k is in the reciprocal axes of the conventional cell."]}, "run_times": {"this_calculation": ["The learned potential PET-MAD, first guess at the structure, which DFT may not use (42 atoms): 17 s on 4 vCPUs (AMD EPYC).", "VASP, BEEF-vdW single point, 2 runs (42 atoms): 5.6 min (12 k-points, spin-polarised, light settings) and 8.3 min (36 k-points) on 32 vCPUs.", "The learned potential PET-OMat, finite-difference Hessian to precondition DFT's relaxation (42 atoms): 19 s on 4 vCPUs (Intel Xeon).", "VASP, BEEF-vdW relaxation (42 atoms, 12 k-points, 7 steps): 16 min on 32 vCPUs (Intel Xeon).", "VASP, BEEF-vdW single point with band energies (42 atoms, 16 k-points, bands at 83 k-points): 26 min on 32 vCPUs (AMD EPYC).", "Together these used 30 vCPU-hours."]}}